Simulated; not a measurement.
{"formula": "TlCo2S2", "space_group": "I4/mmm", "property": "altermagnetism and spin splitting", "method": {"name": "r²SCAN", "program": "dft", "known_error": "Its classing of a given order agreed with a second analysis for all 137 antiferromagnets in our tests, so it is as sure as the calculated order and structure."}, "notes": ["The values leave out spin–orbit coupling.", "The remaining notes are on the crystal's structure and ground state.", "r²SCAN can give a metal moments that are too large, or that the real one lacks, and can choose the wrong order.", "r²SCAN puts the magnetic metals Cr, Fe and Co too low in energy beside many of their compounds, so this crystal's energy above the hull may be too high."], "caution": "The crystal's structure or ground state is in some doubt; see the notes after the results.", "values": {"is_altermagnet": false, "largest_spin_moment_within_a_sphere_μB": 2.17}, "measured": ["Measured: ordered moment 0.82 μB (for Co, saturated moment per Co)."], "structure": {"cell": {"a": 3.656, "c": 14.092}, "sites": [["Tl", "2a", 0, 0, 0], ["Co", "4d", 0, 0.5, 0.25], ["S", "4e", 0, 0, 0.3514]], "relaxed_in": "r²SCAN", "starting_structure": "a measured one from the Crystallography Open Database"}, "ground_state": {"method": "r²SCAN", "program": "dft", "energy_above_hull_meV_per_atom": 54, "magnetic_order": "antiferromagnetic"}, "notes_on_the_results": {"notes": ["In the calculated order, spins are parallel out to 5.78 Å, and opposed in all of the Co–Co pairs at 7.05 Å and in none at 7.31 Å. The real crystal's pattern can be another.", "It isn't an altermagnet, since a translation takes one spin's atoms to the other's, which makes the two spins' bands the same at every k-point. None of the orders that were searched is one.", "The remaining notes are on the crystal's structure and ground state.", "Its cell's c ends 9% longer than in the measured structure from which it began, which is beyond the usual error."]}}